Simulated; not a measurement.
{"formula": "Ba2ZnO3", "space_group": "C2/c", "property": "large polarons", "method": {"name": "r²SCAN, by Fröhlich's model and Feynman's solution of it, from the band masses, the Born charges and the vibrations at Γ", "program": "dft", "known_error": "In our tests on six simple semiconductors and halides, the electrons' coupling lay within 20% of the value that follows from measurements in five (listed by Devreese, arXiv:cond-mat/0004497) and was half of it in CuCl (whose measured phonon we took from memory), and holes, edges of d or f bands and compounds of Pb, Bi or Po weren't tested."}, "notes": ["Masses are in electron masses, at the polar phonons' energy from each band edge, and α is the Fröhlich coupling. The model leaves out short-range forces, which can trap a carrier whatever its α.", "Here k is in the reciprocal vectors of the cell that is given.", "The remaining notes are on the crystal's structure and ground state.", "A crystal with this formula and space group has been made, but this one began from another, predicted structure, and needn't have the same arrangement of atoms.", "The gap in r²SCAN is typically 20 to 30% too narrow, by our tests."], "caution": "Some of these results are doubtful; see the notes after them.", "values": {"electron_frohlich_coupling": 2.08, "electron_polaron_binding_meV": 105, "electron_polaron_mass_m_e": 0.62, "hole_frohlich_coupling": null, "hole_polaron_binding_meV": null, "hole_polaron_mass_m_e": null, "mean_longitudinal_polar_phonon_meV": 49}, "structure": {"cell": {"a": 10.648, "b": 6.598, "c": 6.818, "beta": 112.9}, "sites": [["Ba", "8f", 0.1628, 0.1643, 0.1909], ["Zn", "4e", 0, 0.6003, 0.25], ["O", "4e", 0, 0.8922, 0.25], ["O", "8f", 0.1588, 0.4783, 0.447]], "relaxed_in": "r²SCAN", "starting_structure": "a calculated one from the Alexandria database"}, "ground_state": {"method": "r²SCAN", "program": "dft", "energy_above_hull_meV_per_atom": 48, "magnetic_order": "none"}, "notes_on_the_results": {"notes": ["ε∞ is 3.89 and ε₀ is 15.5, and 1/ε∞ − 1/ε₀, as a mean over directions, is 0.192. The longitudinal polar modes that screen most lie between 34 and 74 meV.", "Electrons, at Γ: the conductivity mass is 0.41, and α uses ⟨√m⟩² = 0.41. Summed over the polar modes, α is 2.08, and with a mean phonon of 49 meV the length √(ħ/2mω) is 13.7 Å. The polaron is bound by 105 meV, and its mass is 0.62.", "Holes, at a point near k = (1.02, 0, −0.31): the conductivity mass is 3.7, and α uses ⟨√m⟩² = 4.5. Summed over the polar modes, α is 6.87, and with a mean phonon of 49 meV the length √(ħ/2mω) is 4.2 Å. The polaron is bound by 387 meV, and its mass is 210. With the band's anisotropy, the coupling is taken to add to the polaron's mass as α = 8.87 would in a round band. By direction and band, the masses run from about 1.6 to 10 or more, so one mass stands for them only roughly. The polaron's binding and mass are unsure, since so strongly coupled a carrier may well trap itself and hop, which a large polaron's model doesn't describe. None of these numbers for the holes counts as a value, since in r²SCAN another valley at a point near k = (0, 0.27, 0), or a flat stretch of the band, lies within 0.05 eV of their edge, and the model leaves that out.", "The remaining notes are on the crystal's structure and ground state.", "The crystal lies 48 meV per atom above another structure of this formula, a measured one (COD 2002534) in space group C2/c too but with its atoms arranged differently."]}, "run_times": {"this_property": ["r²SCAN DFPT Γ-point phonons, permittivity and Born charges with their ground state (12 atoms, 48 k-points, further k-points of its own for the field's response): 26 s on 16 vCPUs (AMD EPYC).", "r²SCAN single point with band energies, 2 runs (12 atoms, 48 k-points): 9 s (bands at 105 k-points) and 15 s (bands at 393 k-points) on 16 vCPUs (AMD EPYC).", "r²SCAN single point with band energies, 3 runs (12 atoms, 48 k-points): from 9 s (bands at 1 k-point) to 10 s (bands at 9 k-points) on 4 vCPUs (AMD EPYC), summing to 28 s.", "Together these used 15 vCPU-minutes."]}}